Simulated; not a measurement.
{"formula": "BaZn(CN2)2", "space_group": "Pbca", "property": "electric field gradients and quadrupole couplings", "method": {"name": "r²SCAN", "program": "dft", "known_error": "In our tests on 74 crystals, 83 quadrupole couplings of various elements lay typically 10% from the measured ones, and within 25% four times in five, though small ones can be far off."}, "notes": ["The gradients are for atoms at rest. Vzz is the tensor's principal value of largest size. A coupling is the size of eQVzz/h, for the isotope's tabulated quadrupole moment Q (Stone, IAEA, INDC(NDS)-0833, 2021). A site's number counts its element's sites in the structure's order.", "The remaining notes are on the crystal's structure and ground state.", "The gap in r²SCAN is typically 20 to 30% too narrow, by our tests."], "caution": "Some of these results are doubtful; see the notes after them.", "structure": {"cell": {"a": 6.882, "b": 11.915, "c": 11.934}, "sites": [["Ba", "8c", 0.0385, 0.1599, 0.1283], ["Zn", "8c", 0.2217, 0.5816, 0.8753], ["C", "8c", 0.0209, 0.1122, 0.4245], ["C", "8c", 0.0967, 0.6329, 0.6699], ["N", "8c", 0.0086, 0.5809, 0.5973], ["N", "8c", 0.0917, 0.6523, 0.0068], ["N", "8c", 0.132, 0.0763, 0.3519], ["N", "8c", 0.1861, 0.6841, 0.7428]], "relaxed_in": "r²SCAN", "starting_structure": "a measured one from the Crystallography Open Database"}, "values": {"sites": {"Ba": {"Vzz_1e21_V_per_m2": -7.31, "asymmetry": 0.41, "isotope": "137Ba", "quadrupole_coupling_size_MHz": 41.7, "highest_NQR_line_MHz": 21.4}, "Zn": {"Vzz_1e21_V_per_m2": -0.97, "asymmetry": 0.96, "isotope": "67Zn", "quadrupole_coupling_size_MHz": 2.86, "highest_NQR_line_MHz": 0.762}, "C1": {"Vzz_1e21_V_per_m2": -4.09, "asymmetry": 0.18}, "C2": {"Vzz_1e21_V_per_m2": -4.28, "asymmetry": 0.07}, "N1": {"Vzz_1e21_V_per_m2": 1.86, "asymmetry": 0.23, "Vzz_axis": "at 32° to its shortest bond (to C)", "isotope": "14N", "quadrupole_coupling_size_MHz": 0.917, "highest_NQR_line_MHz": 0.741}, "N2": {"Vzz_1e21_V_per_m2": 2.18, "asymmetry": 0.46, "Vzz_axis": "at 18° to its shortest bond (to C)", "isotope": "14N", "quadrupole_coupling_size_MHz": 1.08, "highest_NQR_line_MHz": 0.931}, "N3": {"Vzz_1e21_V_per_m2": 2.02, "asymmetry": 0.46, "Vzz_axis": "at 24° to its shortest bond (to C)", "isotope": "14N", "quadrupole_coupling_size_MHz": 0.999, "highest_NQR_line_MHz": 0.863}, "N4": {"Vzz_1e21_V_per_m2": 1.6, "asymmetry": 0.51, "Vzz_axis": "at 37° to its shortest bond (to C)", "isotope": "14N", "quadrupole_coupling_size_MHz": 0.792, "highest_NQR_line_MHz": 0.696}}}, "ground_state": {"method": "r²SCAN", "program": "dft", "energy_above_hull_meV_per_atom": 0, "magnetic_order": "none"}, "notes_on_the_results": {"notes": ["By Löwdin's projections, N1's p orbital along the axis of Vzz holds 1.37 electrons, and the two across it 1.42 each on average; N2's p orbital along the axis of Vzz holds 1.37 electrons, and the two across it 1.43 each on average; N3's p orbital along the axis of Vzz holds 1.37 electrons, and the two across it 1.43 each on average. These counts move charge from anions to cations, so they compare only between sites with like neighbours, and to about 0.03 electron. In our tests an imbalance of under 0.2 electron followed the gradient poorly.", "Where the asymmetry is near 1, Vzz's sign and axis say little."]}, "run_times": {"this_property": ["r²SCAN single point with electric field gradients (64 atoms, 54 k-points): 34 s on 16 vCPUs (AMD EPYC).", "r²SCAN single point (64 atoms, 54 k-points): 51 s on 16 vCPUs (AMD EPYC).", "Together these used 23 vCPU-minutes."]}}